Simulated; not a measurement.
{"formula": "NaNbO3", "space_group": "R-3", "property": "relaxed structure and formation energy", "method": {"name": "r²SCAN", "program": "dft", "known_error": "On oxides and halides in our tests, it missed measured formation enthalpies by 0.07 eV per atom and volumes by 1% on average. Its competing phases and elements may have used any of our builds. Put on one zero, their energies agreed within 0.13 meV per atom in nine of ten, but about one magnetic run in fifty ended in another state."}, "notes": ["A learned potential took the relaxation's first steps, and DFT finished it. No distortion of lower symmetry was looked for, except any that an order of spins or orbitals brings, so the crystal may be unstable against one.", "The hull is built from a list of measured and predicted phases of these elements, in the same method. Most of those were relaxed by a learned potential and then loosely by DFT, which in a few left the potential's cell as it was.", "In our tests the cohesive energies of 22 transition metals missed by 0.4 eV per atom on average, and a compound carries its elements' errors in proportion.", "The formation energy is relative to bcc Na, bcc Nb and O₂ molecules.", "In a wide-gap oxide of Ti, V, Nb, Ta, Mo or W, the gap in r²SCAN is typically 0 to 15% below the measured edge of absorption, by our tests."], "values": {"formation_energy_eV_per_atom": -2.74, "energy_above_hull_meV_per_atom": 0, "cohesive_energy_eV_per_atom": 5.95, "band_gap_eV": 4.57, "gap_is_direct": true, "least_direct_gap_eV": 4.57, "density_g_per_cm3": 4.25, "volume_Å3_per_atom": 12.8, "magnetic_order": "none", "dimensions_of_bonding": 3, "is_polar": false, "nearest_neighbours_Å": {"Nb–O": 1.89, "Na–O": 2.35}, "neighbours": {"Na": "6 O (3 at 2.35 and 3 at 2.45 Å) [NaO₆ octahedron, angles 69 to 100°]", "Nb": "6 O (3 at 1.89 and 3 at 2.13 Å) [NbO₆ octahedron, uneven bonds, angles 78 to 102°]", "O": "2 Nb at 1.89 and 2.13 Å (102° apart) and 2 Na at 2.35 and 2.45 Å"}, "shortest_distances_of_other_pairs_Å": {"Nb–Nb": 3.14, "Na–Na": 3.18, "Na–Nb": 3.26}, "lowest_mixture_of_other_formulas": [{"formula": "Na2Nb4O11", "space_group": "Cc", "share_of_atoms": 0.68, "formation_energy_eV_per_atom": -2.81, "structure_is_from": "the Materials Project"}, {"formula": "Na3NbO4", "space_group": "C2/m", "share_of_atoms": 0.32, "formation_energy_eV_per_atom": -2.438, "structure_is_from": "the Materials Project"}], "energy_above_that_mixture_meV_per_atom": -49}, "measured": ["Measured at an unlisted temperature: a = 5.335 Å and c = 15.611 Å (Kumada et al., Journal of the Ceramic Society of Japan, 1990; COD 9015979). The relaxed volume is 0.2% smaller. In the measured cell, the relaxed fractional coordinates put every atom within 0.08 Å of its measured place.", "Measured on NaNbO3 (Pbcm): band gap 3.4 eV (approximate typical value).", "Measured on NaNbO3 (orthorhombic perovskite, Pbcm): band gap 3.45 eV.", "Measured on NaNbO3 (Pbcm): band gap 3.28 eV (approximate).", "Measured on NaNbO3 (orthorhombic, Pbcm): density 4.55 g/cm³.", "Measured on NaNbO3 (orthorhombic, Pbcm): formation enthalpy -1287 kJ/mol (298 K).", "Measured on NaNbO3 (orthorhombic perovskite, Pbcm): formation enthalpy -1299 kJ/mol (powder, 298 K, oxide melt solution calorimetry with thermochemical cycle).", "Measured on NaNbO3 (rhombic, Pbcm): formation enthalpy -1325 kJ/mol, or -2.747 eV/atom (298 K).", "Measured on NaNbO3 (Pbcm): smallest direct gap 4.45 eV (295 K, spectroscopic ellipsometry).", "Measured: volume 12.83 Å³/atom (diffraction)."], "structure": {"cell": {"a": 5.342, "c": 15.54}, "sites": [["Na", "6c", 0, 0, 0.1421], ["Nb", "6c", 0, 0, 0.3518], ["O", "18f", 0.0109, 0.3964, 0.9278]], "relaxed_in": "r²SCAN", "before_relaxation": {"source": "a measured one from the Crystallography Open Database", "space_group": "R-3", "cell": {"a": 5.335, "c": 15.611}, "sites": [["Na", "6c", 0, 0, 0.143], ["Nb", "6c", 0, 0, 0.3506], ["O", "18f", 0.0273, 0.4087, 0.9277]]}}, "notes_on_the_results": {"notes": ["Through its 6 O, Na shares a face with 1 Nb, edges with 3 Na, and corners with 9 Nb. Through its 6 O, Nb shares a face with 1 Na, edges with 3 Nb, and corners with 9 Na.", "Another structure of this formula, a measured one (COD 9013407) in space group R3c, lies 1 meV per atom below the crystal, which counts as a tie, and its volume is about 7% smaller.", "The relaxed crystal is itself among the listed phases, one from the Materials Project, and the Materials Project or the COD lists a sample in its space group.", "No moments survive from a start with parallel spins.", "The band gap is direct, at the zone-boundary point k = (0, 0.5, 1). The valence bands are as high at a point near k = (0.03, 0.39, 1.22), to within 0.01 eV. Here k is in the reciprocal axes of the conventional cell."]}, "run_times": {"relaxation_and_ground_state": ["r²SCAN single point (10 atoms, 81 k-points, spin-polarised): 4 s on 4 vCPUs (AMD EPYC 9R45).", "r²SCAN single point (10 atoms, 7×7×7 k-mesh): 4 s on 16 vCPUs (AMD EPYC).", "r²SCAN relaxation (10 atoms, 81 k-points, 5 steps): 5 s on 4 vCPUs (AMD EPYC 9R14).", "r²SCAN single point with band energies, 2 runs (10 atoms, 81 k-points): 8 s (bands at 90 k-points) and 8 s (bands at 57 k-points) on 4 vCPUs (AMD EPYC).", "Together these used 2.7 vCPU-minutes."]}}